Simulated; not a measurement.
{"formula": "CsO2", "space_group": "C2/m", "property": "phonon spectrum", "method": {"name": "harmonic phonons by finite displacements in r²SCAN", "program": "Our DFT code for the forces and phonopy 4.13 for the interpolation, with our own scripts for the force constants and sums", "known_error": "In our tests of r²SCAN, 11 of 136 crystals with a measured structure had an imaginary mode, and in 7 crystals whose lowest mode was at 20i to 73i cm⁻¹, VASP's lay within 9 cm⁻¹ of it."}, "notes": ["The force constants are from frozen waves at 14 distinct wavevectors, on a superlattice that is at least 12 Å across.", "The zone's boundary is listed only where a wave doubles the cell.", "A negative frequency is an imaginary one.", "Wavevectors q are in the reciprocal axes of the conventional cell.", "The remaining notes are on the crystal's structure and ground state.", "Where the moments lie on non-metals, the gap in r²SCAN can be far narrower than a hybrid functional's.", "r²SCAN can choose the wrong magnetic order, or give one to a crystal that really has none."], "caution": "Some of these results are doubtful; see the notes after them.", "structure": {"cell": {"a": 8.625, "b": 4.154, "c": 4.614, "beta": 121.38}, "sites": [["Cs", "2a", 0, 0, 0], ["O", "4i", 0.4097, 0, 0.412]], "relaxed_in": "r²SCAN", "starting_structure": "a calculated one from the Materials Project"}, "values": {"has_imaginary_modes": true, "most_imaginary_frequency_cm-1": -38, "most_imaginary_at": "q = (0, 1/2, 0)", "highest_frequency_cm-1": 1211, "optical_frequencies_at_gamma_cm-1": [108, 133, 141, 153, 179, 1211], "frequencies_at_zone_boundary_cm-1": {"q = (1/2, 1/2, 0)": [-32, 58, 79, 118, 134, 152, 162, 173, 1152], "q = (1, 0, 1/2)": [-17, 59, 81, 111, 130, 144, 173, 174, 1152], "q = (0, 0, 1/2)": [14, 57, 82, 111, 128, 144, 175, 176, 1158], "q = (1, 0, 0)": [29, 30, 72, 112, 132, 136, 146, 180, 1144], "q = (1/2, 1/2, 1/2)": [38, 42, 63, 118, 130, 140, 157, 186, 1152]}, "dispersion_cm-1": {"(ζ, 0, 0)": {"ζ = 0": [0, 0, 0, 108, 133, 141, 153, 179, 1211], "ζ = 1/4*": [11, 11, 39, 108, 140, 143, 153, 178, 1201], "ζ = 1/2": [21, 21, 65, 110, 138, 151, 152, 177, 1177], "ζ = 3/4*": [27, 27, 75, 111, 136, 141, 148, 179, 1153], "ζ = 1": [29, 30, 72, 112, 132, 136, 146, 180, 1144]}, "(0, ζ, 0)": {"ζ = 0": [0, 0, 0, 108, 133, 141, 153, 179, 1211], "ζ = 1/4*": [21, 24, 52, 130, 141, 142, 157, 178, 1192], "ζ = 1/2": [-38, 45, 75, 127, 132, 148, 153, 176, 1154], "ζ = 2/3*": [-66, 57, 59, 126, 131, 132, 152, 178, 1138], "ζ = 3/4*": [-61, 43, 65, 125, 127, 132, 151, 179, 1137], "ζ = 1": [29, 30, 72, 112, 132, 136, 146, 180, 1144]}, "(0, 0, ζ)": {"ζ = 0": [0, 0, 0, 108, 133, 141, 153, 179, 1211], "ζ = 1/8*": [13, 20, 29, 106, 135, 146, 152, 178, 1203], "ζ = 1/4*": [20, 38, 55, 105, 136, 150, 158, 178, 1184], "ζ = 3/8*": [18, 52, 75, 108, 132, 146, 169, 177, 1166], "ζ = 1/2": [14, 57, 82, 111, 128, 144, 175, 176, 1158]}}, "density_of_states": {"bin_width_cm-1": 100, "percent_of_modes": [31, 56, 0, 0, 0, 0, 0, 0, 0, 0, 0, 11, 0], "percent_imaginary": 2.5}, "mean_frequency_cm-1": null, "zero_point_energy_meV_per_atom": null, "vibrational_entropy_J_per_K_mol_atoms": null, "isochoric_heat_capacity_J_per_K_mol_atoms": null}, "measured": ["Measured on CsO2 (I4/mmm): highest zone-centre phonon 1137 cm⁻¹ (300 K, Raman).", "Measured on CsO2 (I4/mmm): highest zone-centre phonon 1136 cm⁻¹ (single crystal, Raman)."], "ground_state": {"method": "r²SCAN", "program": "our DFT code", "energy_above_hull_meV_per_atom": 0, "magnetic_order": "ferromagnetic", "kind_of_order_is_decided_in_this_method": false}, "notes_on_the_results": {"notes": ["No Born charges could be had, so the LO–TO splitting is left out near Γ, and the top of each band of modes may be too low. So may the highest frequency, and any gap between the bands may be too wide or not be real.", "There are imaginary modes at 4 of the 14 wavevectors that were calculated. The lowest calculated mode is 38i cm⁻¹ at q = (0, 1/2, 0). It has 99% of its kinetic energy on Cs, and moves the atoms mostly along c. Cs moves furthest. So the crystal would distort at 0 K, unless zero-point motion prevents it. Heat can make such a structure stable, which harmonic phonons can't show. The interpolation between the waves goes down to 66i cm⁻¹, which may be its own error.", "The sums over the modes don't count as values, since they need every mode to be real. With every imaginary mode, which is 2.5% of all, taken as a real one of the same size, the sums over the zone give a mean frequency of 226 cm⁻¹, a zero-point energy of 42.0 meV per atom, and at 298 K an entropy of 40.8 and a heat capacity of 21.9 J/(K·mol of atoms). The lowest gap in the spectrum runs from 83 to 103 cm⁻¹.", "The forces are those of its calculated ferromagnetic order at 0 K.", "The dispersion's lines are in the reciprocal axes of the conventional cell, and run from Γ up to the wave that doubles the primitive cell. A point with * is interpolated, which is least sure for the lowest branches, and can make a real mode imaginary. A mode with * that lies below the lowest calculated one may be the interpolation's own error. Here the interpolation may well make the lowest modes too soft. Without the LO–TO splitting, its longitudinal modes may be too low at ζ = 0, and any interpolated point is less sure.", "The remaining notes are on the crystal's structure and ground state.", "The crystal's relaxation began in space group I4/mmm with 3 atoms in the primitive cell, and didn't keep that symmetry.", "The magnetic order is undecided, since an order that lay near or below parallel spins in rougher runs has no final run on this structure."]}, "run_times": {"this_property": ["Our DFT code, r²SCAN single point (3 atoms, 960 k-points, spin-polarised): 34 s on 4 vCPUs (Intel Xeon).", "Our DFT code, r²SCAN single point, 66 runs (spin-polarised): from 18 s (3 atoms, 960 k-points) to 3.5 min (12 atoms, 240 k-points) on 16 vCPUs, summing to 84 min.", "Our DFT code, PBEsol single point (6 atoms, 64 k-points, spin-polarised): 6 s on 4 vCPUs (Intel Xeon).", "Our DFT code, PBEsol single point, 2 runs (spin-polarised): 11 s (3 atoms, 3,150 k-points) and 12 s (6 atoms, 720 k-points) on 16 vCPUs (Intel Xeon).", "Our DFT code, PBEsol relaxation, 2 runs (6 atoms, 288 k-points, spin-polarised): 8 s (2 steps) and 11 s (7 steps) on 16 vCPUs (Intel Xeon).", "Our DFT code, PBEsol single point with band energies, 3 runs (3 atoms, 3,150 k-points, spin-polarised): from 11 s (bands at 21 k-points) to 21 s (bands at 876 k-points) on 16 vCPUs (Intel Xeon), summing to 46 s.", "phonopy, phonon spectrum and thermal properties from given force constants (3 atoms): 2 s on 4 vCPUs (AMD EPYC).", "phonopy, phonon density of states from given force constants (3 atoms): 2 s on 4 vCPUs (AMD EPYC).", "phonopy, phonon dispersion from given force constants (3 atoms): 1 s on 4 vCPUs (AMD EPYC).", "Together these used 23 vCPU-hours."]}}